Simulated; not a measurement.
{"formula": "InBF4", "space_group": "Pnma", "property": "shifts of the vibrations at Γ with pressure", "method": {"name": "harmonic modes at Γ, from force constants by perturbation theory in r²SCAN, in cells with 2% less and more volume, with the shape and atoms relaxed", "program": "The DFT code, with our own scripts for the modes and their slopes", "known_error": "In our tests on 14 insulators without moments, half of 62 measured slopes, all under 10 cm⁻¹ per GPa, were met within 0.4, and nine in ten within 1.1."}, "notes": ["A Grüneisen parameter is −d ln ν/d ln V, and a slope is that times the frequency over the bulk modulus, both at zero pressure and 0 K.", "Under 50 cm⁻¹ neither a Grüneisen parameter nor a slope counts as a value, since a small error in the forces can change them much.", "In our tests, two codes' Grüneisen parameters differed by up to 0.15 for lines above 170 cm⁻¹, and mostly by up to 0.4 for those from 90 to 150, and none under 90 was compared. For a line near 90 cm⁻¹ that pressure softens fast, they were −5.9 and −4.4.", "Polar modes are taken at their transverse frequencies.", "The remaining notes are on the crystal's structure and ground state.", "The gap of a halide in r²SCAN is typically 25 to 35% too narrow, by our tests."], "caution": "Some of these results are doubtful; see the notes after them.", "structure": {"cell": {"a": 9.054, "b": 5.606, "c": 7.282}, "sites": [["In", "4c", 0.184, 0.25, 0.1697], ["B", "4c", 0.0694, 0.25, 0.6844], ["F", "4c", 0.1858, 0.25, 0.557], ["F", "4c", 0.4333, 0.25, 0.9038], ["F", "8d", 0.0821, 0.0458, 0.7967]], "relaxed_in": "r²SCAN", "starting_structure": "a measured one from the Crystallography Open Database"}, "values": {"highest_mode_slope_cm-1_per_GPa": 1.4, "highest_mode_gruneisen_parameter": 0.02, "least_gruneisen_parameter_of_modes_from_50_cm-1": null, "modes": [{"frequency_cm-1": 26, "symmetry": "Ag", "allowed_in": "Raman", "gruneisen_parameter": null, "slope_cm-1_per_GPa": null, "kinetic_energy_and_motion": "In 89%"}, {"frequency_cm-1": 31, "symmetry": "B3g", "allowed_in": "Raman", "gruneisen_parameter": null, "slope_cm-1_per_GPa": null, "kinetic_energy_and_motion": "In 87%"}, {"frequency_cm-1": 33, "symmetry": "Ag", "allowed_in": "Raman", "gruneisen_parameter": null, "slope_cm-1_per_GPa": null, "kinetic_energy_and_motion": "In 57%, F 38%"}, {"frequency_cm-1": 33, "symmetry": "Au", "allowed_in": "neither Raman nor infrared", "gruneisen_parameter": null, "slope_cm-1_per_GPa": null, "kinetic_energy_and_motion": "In 52%, F 45%"}, {"frequency_cm-1": 33, "symmetry": "B3u", "allowed_in": "infrared", "gruneisen_parameter": null, "slope_cm-1_per_GPa": null, "kinetic_energy_and_motion": "F 88%; turns BF₄ groups"}, {"frequency_cm-1": 37, "symmetry": "B2g", "allowed_in": "Raman", "gruneisen_parameter": null, "slope_cm-1_per_GPa": null, "kinetic_energy_and_motion": "F 72%, In 18%; shifts BF₄ groups"}, {"frequency_cm-1": 39, "symmetry": "B1g", "allowed_in": "Raman", "gruneisen_parameter": null, "slope_cm-1_per_GPa": null, "kinetic_energy_and_motion": "In 80%, F 18%"}, {"frequency_cm-1": 43, "symmetry": "B1u", "allowed_in": "infrared", "gruneisen_parameter": null, "slope_cm-1_per_GPa": null, "kinetic_energy_and_motion": "F 65%, In 30%"}, {"frequency_cm-1": 45, "symmetry": "Au", "allowed_in": "neither Raman nor infrared", "gruneisen_parameter": null, "slope_cm-1_per_GPa": null, "kinetic_energy_and_motion": "F 54%, In 43%"}, {"frequency_cm-1": 46, "symmetry": "B2u", "allowed_in": "infrared", "gruneisen_parameter": null, "slope_cm-1_per_GPa": null, "kinetic_energy_and_motion": "F 67%, In 29%"}, {"frequency_cm-1": 47, "symmetry": "Ag", "allowed_in": "Raman", "gruneisen_parameter": null, "slope_cm-1_per_GPa": null, "kinetic_energy_and_motion": "F 62%, In 33%"}, {"frequency_cm-1": 51, "symmetry": "B3u", "allowed_in": "infrared", "gruneisen_parameter": 1.2, "slope_cm-1_per_GPa": 3.4, "kinetic_energy_and_motion": "In 63%, F 33%"}, {"frequency_cm-1": 55, "symmetry": "B3u", "allowed_in": "infrared", "gruneisen_parameter": 1.3, "slope_cm-1_per_GPa": 4.0, "kinetic_energy_and_motion": "In 51%, F 43%"}, {"frequency_cm-1": 56, "symmetry": "Ag", "allowed_in": "Raman", "gruneisen_parameter": null, "slope_cm-1_per_GPa": null, "kinetic_energy_and_motion": "F 82%, In 17%; turns BF₄ groups"}, {"frequency_cm-1": 59, "symmetry": "B2g", "allowed_in": "Raman", "gruneisen_parameter": 4.1, "slope_cm-1_per_GPa": 13.2, "kinetic_energy_and_motion": "In 59%, F 39%"}, {"frequency_cm-1": 61, "symmetry": "B3g", "allowed_in": "Raman", "gruneisen_parameter": 3.7, "slope_cm-1_per_GPa": 12.3, "kinetic_energy_and_motion": "F 85%; turns BF₄ groups"}, {"frequency_cm-1": 62, "symmetry": "B1g", "allowed_in": "Raman", "gruneisen_parameter": 1.6, "slope_cm-1_per_GPa": 5.4, "kinetic_energy_and_motion": "F 91%; shifts BF₄ groups"}, {"frequency_cm-1": 62, "symmetry": "B1u", "allowed_in": "infrared", "gruneisen_parameter": 1.8, "slope_cm-1_per_GPa": 6.1, "kinetic_energy_and_motion": "In 73%, F 25%"}, {"frequency_cm-1": 65, "symmetry": "B1u", "allowed_in": "infrared", "gruneisen_parameter": 2.8, "slope_cm-1_per_GPa": 9.8, "kinetic_energy_and_motion": "F 57%, In 39%"}, {"frequency_cm-1": 68, "symmetry": "B2g", "allowed_in": "Raman", "gruneisen_parameter": 2.7, "slope_cm-1_per_GPa": 10.0, "kinetic_energy_and_motion": "F 71%, In 24%"}, {"frequency_cm-1": 69, "symmetry": "B1g", "allowed_in": "Raman", "gruneisen_parameter": 3.4, "slope_cm-1_per_GPa": 12.8, "kinetic_energy_and_motion": "F 94%; turns BF₄ groups"}, {"frequency_cm-1": 73, "symmetry": "B2u", "allowed_in": "infrared", "gruneisen_parameter": 2.3, "slope_cm-1_per_GPa": 9.1, "kinetic_energy_and_motion": "F 84%; turns BF₄ groups"}, {"frequency_cm-1": 74, "symmetry": "Ag", "allowed_in": "Raman", "gruneisen_parameter": 2.6, "slope_cm-1_per_GPa": 10.6, "kinetic_energy_and_motion": "F 85%; shifts BF₄ groups"}, {"frequency_cm-1": 76, "symmetry": "B3g", "allowed_in": "Raman", "gruneisen_parameter": 2.3, "slope_cm-1_per_GPa": 9.7, "kinetic_energy_and_motion": "F 97%; turns BF₄ groups"}, {"frequency_cm-1": 77, "symmetry": "Au", "allowed_in": "neither Raman nor infrared", "gruneisen_parameter": 2.6, "slope_cm-1_per_GPa": 11.0, "kinetic_energy_and_motion": "F 95%; turns BF₄ groups"}, {"frequency_cm-1": 77, "symmetry": "B3u", "allowed_in": "infrared", "gruneisen_parameter": 2.9, "slope_cm-1_per_GPa": 12.1, "kinetic_energy_and_motion": "F 75%, In 21%"}, {"frequency_cm-1": 78, "symmetry": "B3g", "allowed_in": "Raman", "gruneisen_parameter": 2.3, "slope_cm-1_per_GPa": 9.9, "kinetic_energy_and_motion": "F 93%; shifts BF₄ groups"}, {"frequency_cm-1": 82, "symmetry": "B2g", "allowed_in": "Raman", "gruneisen_parameter": 3.2, "slope_cm-1_per_GPa": 14.7, "kinetic_energy_and_motion": "In 59%, F 39%"}, {"frequency_cm-1": 83, "symmetry": "Au", "allowed_in": "neither Raman nor infrared", "gruneisen_parameter": 1.0, "slope_cm-1_per_GPa": 4.4, "kinetic_energy_and_motion": "F 95%; turns BF₄ groups"}, {"frequency_cm-1": 84, "symmetry": "B1g", "allowed_in": "Raman", "gruneisen_parameter": 1.5, "slope_cm-1_per_GPa": 7.0, "kinetic_energy_and_motion": "F 86%; turns BF₄ groups"}, {"frequency_cm-1": 86, "symmetry": "B2u", "allowed_in": "infrared", "gruneisen_parameter": 0.6, "slope_cm-1_per_GPa": 2.8, "kinetic_energy_and_motion": "F 100%; turns BF₄ groups"}, {"frequency_cm-1": 101, "symmetry": "B2g", "allowed_in": "Raman", "gruneisen_parameter": 0.4, "slope_cm-1_per_GPa": 2.3, "kinetic_energy_and_motion": "F 55%, In 40%"}, {"frequency_cm-1": 114, "symmetry": "B1u", "allowed_in": "infrared", "gruneisen_parameter": 2.0, "slope_cm-1_per_GPa": 12.7, "kinetic_energy_and_motion": "F 90%; shifts BF₄ groups"}, {"frequency_cm-1": 342, "symmetry": "B3g", "allowed_in": "Raman", "gruneisen_parameter": 0.04, "slope_cm-1_per_GPa": 0.8, "kinetic_energy_and_motion": "F 100%; bends BF₄ groups"}, {"frequency_cm-1": 342, "symmetry": "Au", "allowed_in": "neither Raman nor infrared", "gruneisen_parameter": -0.09, "slope_cm-1_per_GPa": -1.7, "kinetic_energy_and_motion": "F 100%; bends BF₄ groups"}, {"frequency_cm-1": 343, "symmetry": "B1u", "allowed_in": "infrared", "gruneisen_parameter": 0.14, "slope_cm-1_per_GPa": 2.7, "kinetic_energy_and_motion": "F 100%; bends BF₄ groups"}, {"frequency_cm-1": 343, "symmetry": "Ag", "allowed_in": "Raman", "gruneisen_parameter": 0.2, "slope_cm-1_per_GPa": 3.7, "kinetic_energy_and_motion": "F 100%; bends BF₄ groups"}, {"frequency_cm-1": 346, "symmetry": "B2g", "allowed_in": "Raman", "gruneisen_parameter": 0.17, "slope_cm-1_per_GPa": 3.3, "kinetic_energy_and_motion": "F 100%; bends BF₄ groups"}, {"frequency_cm-1": 347, "symmetry": "B1g", "allowed_in": "Raman", "gruneisen_parameter": 0.12, "slope_cm-1_per_GPa": 2.3, "kinetic_energy_and_motion": "F 100%; bends BF₄ groups"}, {"frequency_cm-1": 350, "symmetry": "B2u", "allowed_in": "infrared", "gruneisen_parameter": 0.05, "slope_cm-1_per_GPa": 0.9, "kinetic_energy_and_motion": "F 100%; bends BF₄ groups"}, {"frequency_cm-1": 356, "symmetry": "B3u", "allowed_in": "infrared", "gruneisen_parameter": 0.25, "slope_cm-1_per_GPa": 4.8, "kinetic_energy_and_motion": "F 100%; bends BF₄ groups"}, {"frequency_cm-1": 505, "symmetry": "B1u", "allowed_in": "infrared", "gruneisen_parameter": 0.09, "slope_cm-1_per_GPa": 2.4, "kinetic_energy_and_motion": "F 93%; bends BF₄ groups"}, {"frequency_cm-1": 507, "symmetry": "B2u", "allowed_in": "infrared", "gruneisen_parameter": 0.02, "slope_cm-1_per_GPa": 0.5, "kinetic_energy_and_motion": "F 92%; bends BF₄ groups"}, {"frequency_cm-1": 507, "symmetry": "Au", "allowed_in": "neither Raman nor infrared", "gruneisen_parameter": 0.03, "slope_cm-1_per_GPa": 0.7, "kinetic_energy_and_motion": "F 93%; bends BF₄ groups"}, {"frequency_cm-1": 510, "symmetry": "B2g", "allowed_in": "Raman", "gruneisen_parameter": 0.08, "slope_cm-1_per_GPa": 2.1, "kinetic_energy_and_motion": "F 93%; bends BF₄ groups"}, {"frequency_cm-1": 510, "symmetry": "Ag", "allowed_in": "Raman", "gruneisen_parameter": 0.07, "slope_cm-1_per_GPa": 1.9, "kinetic_energy_and_motion": "F 93%; bends BF₄ groups"}, {"frequency_cm-1": 510, "symmetry": "B3u", "allowed_in": "infrared", "gruneisen_parameter": 0.1, "slope_cm-1_per_GPa": 2.7, "kinetic_energy_and_motion": "F 92%; bends BF₄ groups"}, {"frequency_cm-1": 512, "symmetry": "B3g", "allowed_in": "Raman", "gruneisen_parameter": 0.03, "slope_cm-1_per_GPa": 0.8, "kinetic_energy_and_motion": "F 93%; bends BF₄ groups"}, {"frequency_cm-1": 513, "symmetry": "B1g", "allowed_in": "Raman", "gruneisen_parameter": 0.04, "slope_cm-1_per_GPa": 1.0, "kinetic_energy_and_motion": "F 93%; bends BF₄ groups"}, {"frequency_cm-1": 513, "symmetry": "Ag", "allowed_in": "Raman", "gruneisen_parameter": 0.01, "slope_cm-1_per_GPa": 0.2, "kinetic_energy_and_motion": "F 92%; bends BF₄ groups"}, {"frequency_cm-1": 515, "symmetry": "B3u", "allowed_in": "infrared", "gruneisen_parameter": 0.01, "slope_cm-1_per_GPa": 0.4, "kinetic_energy_and_motion": "F 92%; bends BF₄ groups"}, {"frequency_cm-1": 519, "symmetry": "B1u", "allowed_in": "infrared", "gruneisen_parameter": 0.05, "slope_cm-1_per_GPa": 1.4, "kinetic_energy_and_motion": "F 94%; bends BF₄ groups"}, {"frequency_cm-1": 522, "symmetry": "B2g", "allowed_in": "Raman", "gruneisen_parameter": 0.01, "slope_cm-1_per_GPa": 0.2, "kinetic_energy_and_motion": "F 93%; bends BF₄ groups"}, {"frequency_cm-1": 760, "symmetry": "B1u", "allowed_in": "infrared", "gruneisen_parameter": 0.07, "slope_cm-1_per_GPa": 2.9, "kinetic_energy_and_motion": "F 100%; stretches B–F symmetrically"}, {"frequency_cm-1": 760, "symmetry": "B3u", "allowed_in": "infrared", "gruneisen_parameter": 0.06, "slope_cm-1_per_GPa": 2.6, "kinetic_energy_and_motion": "F 100%; stretches B–F symmetrically"}, {"frequency_cm-1": 761, "symmetry": "B2g", "allowed_in": "Raman", "gruneisen_parameter": 0.07, "slope_cm-1_per_GPa": 2.8, "kinetic_energy_and_motion": "F 100%; stretches B–F symmetrically"}, {"frequency_cm-1": 762, "symmetry": "Ag", "allowed_in": "Raman", "gruneisen_parameter": 0.07, "slope_cm-1_per_GPa": 3.0, "kinetic_energy_and_motion": "F 100%; stretches B–F symmetrically"}, {"frequency_cm-1": 993, "symmetry": "B2u", "allowed_in": "infrared", "gruneisen_parameter": 0.01, "slope_cm-1_per_GPa": 0.5, "kinetic_energy_and_motion": "B 81%, F 19%; stretches B–F antisymmetrically"}, {"frequency_cm-1": 996, "symmetry": "Au", "allowed_in": "neither Raman nor infrared", "gruneisen_parameter": 0.02, "slope_cm-1_per_GPa": 0.9, "kinetic_energy_and_motion": "B 81%, F 19%; stretches B–F antisymmetrically"}, {"frequency_cm-1": 1000, "symmetry": "B1g", "allowed_in": "Raman", "gruneisen_parameter": 0.03, "slope_cm-1_per_GPa": 1.9, "kinetic_energy_and_motion": "B 82%, F 18%; stretches B–F antisymmetrically"}, {"frequency_cm-1": 1010, "symmetry": "B3g", "allowed_in": "Raman", "gruneisen_parameter": 0.05, "slope_cm-1_per_GPa": 2.5, "kinetic_energy_and_motion": "B 82%, F 18%; stretches B–F antisymmetrically"}, {"frequency_cm-1": 1017, "symmetry": "B1u", "allowed_in": "infrared", "gruneisen_parameter": 0.07, "slope_cm-1_per_GPa": 3.8, "kinetic_energy_and_motion": "B 81%, F 19%; stretches B–F antisymmetrically"}, {"frequency_cm-1": 1019, "symmetry": "Ag", "allowed_in": "Raman", "gruneisen_parameter": 0.05, "slope_cm-1_per_GPa": 2.7, "kinetic_energy_and_motion": "B 81%, F 19%; stretches B–F antisymmetrically"}, {"frequency_cm-1": 1021, "symmetry": "B3u", "allowed_in": "infrared", "gruneisen_parameter": 0.01, "slope_cm-1_per_GPa": 0.7, "kinetic_energy_and_motion": "B 80%, F 20%; stretches B–F antisymmetrically"}, {"frequency_cm-1": 1039, "symmetry": "B2g", "allowed_in": "Raman", "gruneisen_parameter": 0.13, "slope_cm-1_per_GPa": 7.3, "kinetic_energy_and_motion": "B 81%, F 19%; stretches B–F antisymmetrically"}, {"frequency_cm-1": 1070, "symmetry": "B3u", "allowed_in": "infrared", "gruneisen_parameter": 0.05, "slope_cm-1_per_GPa": 3.0, "kinetic_energy_and_motion": "B 80%, F 20%; stretches B–F antisymmetrically"}, {"frequency_cm-1": 1075, "symmetry": "Ag", "allowed_in": "Raman", "gruneisen_parameter": 0.13, "slope_cm-1_per_GPa": 7.8, "kinetic_energy_and_motion": "B 80%, F 20%; stretches B–F antisymmetrically"}, {"frequency_cm-1": 1093, "symmetry": "B2g", "allowed_in": "Raman", "gruneisen_parameter": 0.1, "slope_cm-1_per_GPa": 6.3, "kinetic_energy_and_motion": "B 80%, F 19%; stretches B–F antisymmetrically"}, {"frequency_cm-1": 1136, "symmetry": "B1u", "allowed_in": "infrared", "gruneisen_parameter": 0.02, "slope_cm-1_per_GPa": 1.4, "kinetic_energy_and_motion": "B 80%, F 20%; stretches B–F antisymmetrically"}], "bulk_modulus_GPa": 18, "percent_change_of_axes_for_1_percent_of_volume": {"a": 0.17, "b": 0.34, "c": 0.49}}, "ground_state": {"method": "r²SCAN", "program": "dft", "energy_above_hull_meV_per_atom": 0, "magnetic_order": "none"}, "notes_on_the_results": {"notes": ["The lines at 33 and 56 cm⁻¹ move too unevenly on the two sides to have a single slope. Squeezing and stretching give Grüneisen parameters of 8.18 and −0.29 at 33 cm⁻¹; 5.56 and 0.80 at 56 cm⁻¹. Any other figure for such a line is the mean of the two sides', and counts as no value.", "A separate calculation of its harmonic spectrum, by frozen waves, found no imaginary mode at its own wavevectors."]}, "run_times": {"this_property": ["r²SCAN relaxation in a fixed cell, 8 runs (24 atoms, 96 k-points): from 12 s (1 step) to 26 s (6 steps) on 16 vCPUs (AMD EPYC), summing to 2.8 min.", "r²SCAN DFPT Γ-point phonons with their ground state, 3 runs (24 atoms, 24 k-points): 32 to 39 s each on 16 vCPUs, summing to 1.8 min.", "Together these used 73 vCPU-minutes."]}}